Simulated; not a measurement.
{"property": "core-level binding energies and their shifts (XPS)", "surface": "bare Si₀.₅Ge₀.₅(100), with buckled dimers (p(2×2))", "species": "H2S (hydrogen sulfide), adsorbed whole. Its S is bonded to 1 Si of the surface.", "structure_from": "r²SCAN+rVV10 in our DFT code relaxed it, after a search with a learned potential. It's the lowest structure found in which the adsorbate stays whole, but the search also met a lower product of a reaction. In that functional it lies at -0.99 eV from the clean slab and the free adsorbate.", "series": ["Core levels after adsorption of the hydrides of Si, P, S and Cl on bare Si₀.₅Ge₀.₅(100), with buckled dimers (p(2×2)), changing the element", "Core levels after adsorption of H2S on the bare (100) faces of group IV, changing the crystal", "Core levels after adsorption of H2S on Si₀.₅Ge₀.₅(100), changing how the surface is ended"], "slab": "The slab was cut from the bulk crystal, with 7 atomic layers and an H-capped back. The lowest 2 layers and their H are held. Here its cell has 28 Si, 28 Ge, 18 H and S in all, on 1.22 nm², which makes 0.82 of the added species per nm². The alloy is one random arrangement, with each layer half Ge and every dimer Si–Ge, whereas Ge gathers at a real face.", "definition": "A binding energy is the energy that takes one electron out of that atom's core shell, with the other electrons relaxed and the nuclei held, as in the main line of an X-ray photoelectron spectrum (XPS). It counts from the clean face's vacuum level, with the substrate's own lines held where they are on the clean face, as spectra are aligned in practice. A measured spectrum counts from the sample's Fermi level, and so lies several eV lower, so it's the distances between the lines here, the substrate's included, that compare with one. A shift is this line less the other, so that a positive one is a higher binding energy. Its initial-state part is the change in the depth of the shell's Kohn–Sham level without a hole, and its final-state part is the rest, which is negative where the hole is better screened. Satellites, multiplets and vibrations are left out.", "method": "Plane-wave PAW DFT in VASP 6.6.1, in r²SCAN, HSE06 and PBEsol, all on that one structure, with a cutoff of 450 eV, real-space projectors, Gaussian smearing of 0.05 eV, a shifted 2×2 mesh, and the Coulomb kernel cut off across the vacuum. The PAW files are Si_GW, Ge_d, H and S_GW. Each energy is the difference of two self-consistent total energies, with and without the hole (ΔSCF). The hole is spherical and has no spin, and the rest of the core is frozen. The runs have no spin. The electron leaves the slab. Our own classical correction turns the thin slab, with a hole in every cell, into a thick solid with one hole. It treats the hole as a charge in a layered dielectric (after Komsa and Pasquarello, Phys. Rev. Lett. 110, 095505, 2013), whose permittivity is the slab's own answer to a field in r²SCAN. With a hole the bands' fillings are held, with few or no empty bands, so VASP's warnings of too few bands and of their order are expected. The energy is minimised until a step gains under 3 meV, or for at most 16 steps (twice, if those still gain over 30), in PBEsol from the ground state's orbitals, and then in each other functional from the last one's. That aims at the state which grows out of the ground state, though where the hole pulls an empty level down, electrons can drift into it. Ge's 3d shell is in the valence, so a hole in its 3p shell stands in for one in 3d. HSE06 took one point of that mesh, plus r²SCAN's change from there to the whole mesh. Charges are Bader's, from critic2, and count the hole's own. They're only a rough guide to a shift, since a hole makes its atom's basin swell, and the border between two atoms of one element moves easily. So a species' gain of Bader electrons overstates what the hole draws from the slab, most of all where its atom is bonded to the surface. A bond here is a distance within about 0.4 Å of the sum of two covalent radii.", "scale": "The calculation gives only differences, so each functional is made to match one measured line of each element, which no shift depends on: S 2p3/2 at 170.2 eV in H2S gas (as given by Jolly, 1980); Si 2p3/2 at 107.1 eV in SiH4 gas (our estimate from the 107.3 eV that Ozaki et al., 2016 give for Si 2p, which we take for the doublet's centre); Ge 3d5/2 at 36.85 eV in GeH4 gas (our estimate from the unresolved doublet's 36.9 eV in Perry and Jolly, 1973, on a later calibration).", "known_errors": "Our lab check was on bare and ended faces of Si, Ge, diamond and SiC, small organic molecules on Si and Ge, and bare III–V faces. r²SCAN missed 31 measured shifts between two lines of one element in one sample by 0.12 eV on average, or 25% of their mean size (HSE06 by 0.12 eV and PBEsol by 0.14 eV), and by 0.6 at most, and had the right sign in 24 of the 25 of 0.2 eV or more. It missed 6 distances between lines of unlike elements by 0.17 eV on average, or 0.06% (HSE06 by 0.16 eV and PBEsol by 0.24 eV), and by 0.3 at most. In a change of those from one species or surface to another it missed by 0.23 eV, or 25% of the changes' mean size. That met our own marks. It had no case like this one, with such a species on this sort of substrate, so these values' errors may be larger. On the molecules by which we chose the PAW files, r²SCAN's shifts differed on average from those of all-electron PySCF, whose whole core relaxes, by 0.29 eV for S (6%; 6 molecules; 0.05 eV in the final-state part alone), 0.18 eV for Si (7%; 6 molecules; 0.11 eV in the final-state part alone) and 0.04 eV for Ge (1%; 5 molecules; 0.10 eV in the final-state part alone). In tests on a few insulators and semiconductors, a line moved by 0.03 eV on average and 0.16 at most with the holes twice as far apart, at the same coverage (21 holes, in PBEsol); by 0.03 eV on average and 0.10 at most with a thicker slab (9 holes, in PBEsol); by 0.01 eV on average and 0.08 at most with a finer k-mesh (15 holes, in PBEsol); by 0.03 eV on average and 0.13 at most with a cutoff of 600 eV and exact projectors (9 holes, in r²SCAN). Between our thin slabs of one compound, the distance of the substrate's own lines from each other varies by up to about 0.4 eV (0.7 in SrTiO₃). No shift of a surface species from a free molecule was checked against measurements, and such a one also has the error of the face's vacuum level. The lines are for this coverage, and include the field of the species in the other cells. In three PBEsol tests outside metals, a quarter of the coverage moved a line by 0.14 to 0.37 eV, or 14 to 27% of the species' change to the vacuum level. A line also depends on its structure: bonds 0.02 Å shorter moved one molecule's Hf 4f by 0.22 eV.", "substrate": {"about": "Its own lines are of a hole on one atom near the clean slab's middle, which is only 4 Å under its outermost atoms, moved by their initial-state shifts to the mean of that element's atoms there.", "binding_energy_eV": {"Si 2p3/2": {"r²SCAN": 104.21, "HSE06": 104.23, "PBEsol": 104.29}, "Ge 3d5/2": {"r²SCAN": 33.92, "HSE06": 33.94, "PBEsol": 33.93}}, "standard_deviation_of_those_atoms'_levels_in_r²SCAN_eV": {"Si": 0.13, "Ge": 0.08}, "electronic_permittivity_in_the_slab's_middle_in_r²SCAN": 14.3, "change_of_the_vacuum_level_from_the_clean_face's_in_r²SCAN_eV": -0.41}, "lines": [{"line": "S 2p3/2", "atom": "S1", "which_is": "S in H2S, bonded to 2 H, and to Si of the surface", "atoms_like_it_with_itself": 1, "bond_lengths_ang": {"H": [1.36, 1.38], "surface Si": [2.37]}, "height_over_the_clean_face's_outermost_heavy_atom_ang": 1.4, "binding_energy_eV": {"r²SCAN": 169.34, "HSE06": 169.39, "PBEsol": 169.14}, "shifts": [{"from": "free H2S's S bonded to 2 H", "eV": {"r²SCAN": -0.86, "HSE06": -0.81, "PBEsol": -1.06}, "initial-state_part_in_r²SCAN_eV": 2.52, "final-state_part_in_r²SCAN_eV": -3.38}], "in_r²SCAN": {"bader_charge_without_and_with_the_hole_e": [-0.14, -0.19], "species'_gain_of_bader_electrons_with_the_hole": 0.53, "correction_for_the_hole's_images_already_included_eV": 2.35}}, {"line": "Si 2p3/2", "atom": "Si2", "which_is": "surface Si bonded to Si and 2 Ge, and to S of the species", "atoms_like_it_with_itself": 1, "bond_lengths_ang": {"Si": [2.34], "Ge": [2.4, 2.51], "species S": [2.37]}, "height_over_the_clean_face's_outermost_heavy_atom_ang": -0.7, "binding_energy_eV": {"r²SCAN": 104.76, "HSE06": 104.83, "PBEsol": 104.8}, "shifts": [{"from": "the substrate's own line", "eV": {"r²SCAN": 0.55, "HSE06": 0.61, "PBEsol": 0.51}, "initial-state_part_in_r²SCAN_eV": 0.45, "final-state_part_in_r²SCAN_eV": 0.1}], "in_r²SCAN": {"bader_charge_without_and_with_the_hole_e": [0.26, -0.47], "correction_for_the_hole's_images_already_included_eV": 2.22}}], "agreement_of_the_functionals": {"shifts_whose_sign_they_agree_on": 2, "shifts_whose_sign_they_disagree_on": 0, "their_mean_span": "0.18 eV, or 25% of the shifts' mean size"}, "clean_face's_top_atoms'_binding_energies_in_r²SCAN_eV": ["Si bonded to 3 Ge, 0.9 Å deep: 104.36", "Si bonded to Si and 2 Ge, 0.9 Å deep: 104.31", "Si bonded to 2 Si and Ge, 0.9 Å deep: 104.28", "Si bonded to Si and 3 Ge, 1.6 Å deep: 104.17"], "structure": {"about": "In Å, with z along the outward normal. The atoms with lines are numbered, and the rest of the species and the slab's nearest atoms follow.", "cell_ang": [[11.067, 0.0, 0.0], [0.0, 11.067, 0.0], [0.0, 0.0, 21.0]], "atoms": ["S1 0.00 0.00 0.00", "Si2 -0.53 0.97 -2.09", "H 0.87 -0.95 -0.42", "H -1.08 -0.86 -0.07", "Si -1.42 -0.89 -3.19", "Ge 1.49 1.95 -2.97", "Ge -2.32 2.59 -1.41", "Ge -3.04 -1.77 -1.54", "Ge 3.20 -2.80 -1.49", "Si -2.67 0.45 -4.64", "Ge 0.13 3.22 -4.56"]}, "run_times": ["the ground state of a slab in VASP, in PBEsol and then r²SCAN, with its answer to a field (75 atoms): 956 s on 16 vCPUs (AMD EPYC).", "the ground state of a slab in VASP, in PBEsol and then r²SCAN and then HSE06 (75 atoms): 1,405 s on 16 vCPUs (AMD EPYC).", "a core hole of a slab in VASP, in PBEsol and then r²SCAN, 2 runs (75 atoms): 377 to 457 s each on 16 vCPUs (AMD EPYC).", "a core hole of a slab in VASP, in PBEsol and then r²SCAN and then HSE06, 2 runs (75 atoms): 771 to 1,307 s each on 16 vCPUs (AMD EPYC)."]}